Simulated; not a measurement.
{"formula": "La2IrPt", "space_group": "P-3m1", "property": "electric field gradients and quadrupole couplings", "method": {"name": "r²SCAN", "program": "dft", "known_error": "These runs use's own PAW data, which differ from the ground state's."}, "notes": ["The gradients are for atoms at rest. Vzz is the tensor's principal value of largest size. A coupling is the size of eQVzz/h, for the isotope's tabulated quadrupole moment Q (Stone, IAEA, INDC(NDS)-0833, 2021).", "Spin–orbit coupling is left out, which can move the gradients at and beside Ir and Pt. In our tests it moved some heavy elements' by next to nothing, and Bi's in Bi₂Se₃ by over half.", "We haven't compared a gradient at Pt with measurement, so the known error doesn't cover it."], "caution": "Some of these results are doubtful; see the notes after them.", "values": {"sites": {"La": {"Vzz_1e21_V_per_m2": 13.6, "asymmetry": 0.0, "isotope": "139La", "quadrupole_coupling_size_MHz": 67.9, "highest_NQR_line_MHz": 14.6}, "Ir": {"Vzz_1e21_V_per_m2": -40.1, "asymmetry": 0.0, "Vzz_axis": "along c (towards a neighbouring Pt)", "isotope": "191Ir", "quadrupole_coupling_size_MHz": 791, "highest_NQR_line_MHz": 396}, "Pt": {"Vzz_1e21_V_per_m2": -44.0, "asymmetry": 0.0}}}, "structure": {"cell": {"a": 4.568, "c": 5.728}, "sites": [["La", "2d", "1/3", "2/3", 0.2397], ["Ir", "1a", 0, 0, 0], ["Pt", "1b", 0, 0, 0.5]], "relaxed_in": "r²SCAN", "starting_structure": "a guess, made by putting other elements into another crystal's structure, and relaxing or resizing it with learned potentials"}, "ground_state": {"method": "r²SCAN", "program": "dft", "energy_above_hull_meV_per_atom": 0, "magnetic_order": "none"}, "notes_on_the_results": {"notes": ["By Löwdin's projections in the DFT code, Ir's d orbitals hold 8.14 electrons, and dxy + dx²−y² − (dxz + dyz)/2 − dz² is +0.09, with z along the axis of Vzz. These counts move charge from anions to cations, so they compare only between sites with like neighbours, and to about 0.03 electron. A positive imbalance makes Vzz more positive, but uneven p orbitals, which aren't counted, often outweigh it.", "The gradient at Pt is what is left of large parts that cancel.", "The gradient at Ir is less sure than the known error says.", "At La and Pt, a coarser mesh of k-points may change the gradient by up to a quarter, or by 0.04 × 10²¹ V/m² where it is small."]}, "run_times": {"this_property": ["r²SCAN single point with electric field gradients (4 atoms, 11,760 k-points): 4.7 min on 4 vCPUs (Intel Xeon).", "r²SCAN single point with electric field gradients on a coarser k-mesh as a check (4 atoms, 3,888 k-points): 84 s on 4 vCPUs (Intel Xeon).", "r²SCAN single point (4 atoms, 2,304 k-points): 31 s on 4 vCPUs (AMD EPYC).", "Together these used 27 vCPU-minutes."]}}